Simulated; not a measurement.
{"material": "amorphous Si₉₀Zr₁₀ oxynitride with 86% N", "family": "silicate glasses and oxynitrides", "design": {"base": "Si", "second": "Zr", "second_percent": 10, "third": null, "third_percent": 0, "fourth": null, "fourth_percent": 0, "nitrogen": 86}, "nominal_atomic_percent": {"N": 50.15, "O": 8.16, "Si": 37.52, "Zr": 4.17}, "method": "The learned potential PET-MAD-S 1.6 cooled 6 melts of about 97 atoms (starting temperature 3900 to 4100 K) at 85 to 90 K/ps, with its pressure corrected to DFT's, to 45% of their starting temperature, and then to 300 K in a few ps. r²SCAN+rVV10 then relaxed each glass's atoms and volume at 0 K. Springs kept the hot anions from pairing. So fast a quench leaves more disorder than a real glass has, and the composition may really crystallise or unmix. VASP then calculated the cells in r²SCAN+rVV10 at one k-point, without spin. A cell counts as relaxed if no force is over 0.15 eV/Å. A learned potential proposes how the ions follow a strain or a field, and directions in which it slides are pinned. That can leave one cell's modulus a fifth too high. The moduli are Voigt's averages, an upper bound. Neighbours are counted within 1.32 times the cation's usual distance to its three nearest anions, and their means are over the cations. The mean bond length averages each kind of bond's median. The formation energy is from the elements' crystals and molecules, whose runs had their own cutoff and k-meshes, with no correction. The electrons' responses are plain r²SCAN's. The spectrum is of independent electrons on a finer mesh, with the empty bands raised by HSE06's shift. Tauc's line is fitted where α is 30,000 to 200,000 per cm, and no gap is given where it ends well below the cells' lowest transitions. The index is at 633 nm, from ε∞ in a finite field, with that spectrum's dispersion.", "check_against_measurements": {"summary": "Against measurements on dense films and bulk glasses of oxides and oxynitrides, this method's mean error, and its root-mean-square error in a change, were: density 1% low and 5% (45 cases); Young's modulus 18% low and 21% (29 cases); index 1% high and 3% (34 cases); dielectric constant κ 3% low and 37% (76 cases); Tauc gap 13% low and 23% (31 cases, and 1 with no value). Over amorphous materials of all sorts, they were 1% high and 2% for 50 bond lengths, and 1% high and 13% for 53 coordination numbers. No formation energy or thermal conductivity was compared.", "properties": {"density": {"bar": "met", "least_change_taken_as_resolved": "12%"}, "Young's modulus": {"bar": "missed, with an error in a change of 21% (23% among films), against a bar of 11% and 64% for predicting no change", "least_change_taken_as_resolved": "26%"}, "refractive index": {"bar": "missed, with an error in a change of 4.1% among films, against a bar of 3.5% and 19% for predicting no change", "least_change_taken_as_resolved": "7%"}, "dielectric constant κ": {"bar": "missed, with an error in a change of 37% (45% among films), against a bar of 15% and 90% for predicting no change", "least_change_taken_as_resolved": "57%"}, "Tauc gap": {"bar": "missed, with an error in a change of 23%, against a bar of 9% and 39% for predicting no change", "least_change_taken_as_resolved": "26%"}, "mean bond length": {"bar": "missed, with an error in a change of 2.7% among films, against a bar of 2% and 22% for predicting no change", "least_change_taken_as_resolved": "4%"}, "mean coordination number": {"bar": "missed, with an error in a change of 13% (15% among films), against a bar of 10% and 69% for predicting no change", "least_change_taken_as_resolved": "17%"}}}, "density_g_per_cm3": {"mean": 3.314, "standard_error": 0.026, "cells": 6}, "youngs_modulus_gpa": {"mean": 217.499, "standard_error": 3.578, "cells": 6}, "refractive_index": {"mean": 2.078, "standard_error": 0.012, "cells": 4}, "static_dielectric_constant": {"mean": 9.816, "standard_error": 0.508, "cells": 4}, "tauc_gap_ev": {"mean": 3.728, "standard_error": 0.172, "cells": 4}, "mean_coordination": {"mean": 4.185, "standard_error": 0.025, "cells": 6}, "mean_bond_length_angstrom": {"mean": 1.792, "standard_error": 0.004, "cells": 6}, "formation_energy_ev_per_atom": {"mean": -1.374, "standard_error": 0.008, "cells": 6}, "reuss_lower_bound_on_youngs_modulus_gpa": 210.756, "neighbours": {"N": {"Si": {"number": 2.699, "median_distance_angstrom": 1.739}, "Zr": {"number": 0.414, "median_distance_angstrom": 2.191}}, "O": {"Si": {"number": 1.917, "median_distance_angstrom": 1.642}, "Zr": {"number": 0.333, "median_distance_angstrom": 2.247}}, "Si": {"N": {"number": 3.598, "median_distance_angstrom": 1.739}, "O": {"number": 0.42, "median_distance_angstrom": 1.642}}, "Zr": {"N": {"number": 5.042, "median_distance_angstrom": 2.191}, "O": {"number": 0.667, "median_distance_angstrom": 2.247}}}, "spectrum": {"note": "Near and below the gap it includes the defect states that so fast a quench leaves.", "photon_energy_ev": [2.7, 3.2, 3.7, 4.2, 4.7, 5.2, 5.7, 6.2, 6.7], "epsilon_2": [0.0, 0.001, 0.074, 0.134, 0.495, 1.008, 1.449, 1.869, 2.194]}, "notes_on_the_results": {"remarks": ["HSE06's highest filled and lowest empty levels at Γ, which may be a defect's, lie 3.73, 3.94, 2.86, 3.72 eV apart in the cells. It puts the six levels on each side of the gap 0.95 eV further apart, on average, than r²SCAN does.", "Tauc's line is fitted to the cells' mean r²SCAN spectrum of independent electrons, raised by that much, where α is 30,000 to 200,000 cm⁻¹. α first reaches 10,000 cm⁻¹ at 4.05 eV and 100,000 cm⁻¹ at 5.10 eV.", "The cells' own indices are 2.105, 2.067, 2.052, 2.086, and those cells' mean density is 3.334 g/cm³."]}, "run_times": ["melt and quench on the learned potential PET-MAD-S 1.6 (with VASP's single points, to correct its pressure), 6 runs (96 to 103 atoms): 6,500 to 7,070 s each on 4 vCPUs (AMD EPYC).", "r²SCAN+rVV10 relaxation in VASP, 6 runs (96 to 103 atoms): 157 to 618 s each on 16 vCPUs (AMD EPYC, Intel Xeon).", "r²SCAN response to a field in VASP, 4 runs (96 to 103 atoms): 621 to 1,872 s each on 16 vCPUs (AMD EPYC, Intel Xeon).", "r²SCAN+rVV10 force constants in VASP, 4 runs (96 to 103 atoms): 488 to 798 s each on 16 vCPUs (AMD EPYC, Intel Xeon).", "r²SCAN+rVV10 elastic constants in VASP, 6 runs (96 to 103 atoms): 671 to 1,183 s each on 16 vCPUs (AMD EPYC).", "HSE06 levels in VASP, 4 runs (96 to 103 atoms): 111 to 208 s each on 16 vCPUs (AMD EPYC).", "r²SCAN optical spectrum in VASP, 4 runs (96 to 103 atoms): 277 to 916 s each on 16 vCPUs (AMD EPYC, Intel Xeon)."]}